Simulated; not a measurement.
{"formula": "Y4Nb2Sn3C3", "space_group": "C2/c", "property": "electric field gradients and quadrupole couplings", "method": {"name": "r²SCAN", "program": "dft", "known_error": "In our tests on 74 crystals, 83 quadrupole couplings of various elements lay typically 10% from the measured ones, and within 25% four times in five, though small ones can be far off."}, "notes": ["The gradients are for atoms at rest. Vzz is the tensor's principal value of largest size. A coupling is the size of eQVzz/h, for the isotope's tabulated quadrupole moment Q (Stone, IAEA, INDC(NDS)-0833, 2021). A site's number counts its element's sites in the structure's order.", "Spin–orbit coupling is left out, which can move the gradients at and beside Sn. In our tests it moved some heavy elements' by next to nothing, and Bi's in Bi₂Se₃ by over half."], "structure": {"cell": {"a": 10.479, "b": 6.099, "c": 15.171, "beta": 103.85}, "sites": [["Y", "8f", 0.1157, 0.0741, 0.0932], ["Y", "8f", 0.2129, 0.0888, 0.4068], ["Nb", "8f", 0.0625, 0.4126, 0.9273], ["Sn", "4e", 0, 0.8629, 0.25], ["Sn", "8f", 0.1416, 0.4421, 0.2469], ["C", "4c", 0.25, 0.25, 0], ["C", "8f", 0.074, 0.2777, 0.5002]], "relaxed_in": "r²SCAN", "starting_structure": "a calculated one from the Open Quantum Materials Database"}, "values": {"sites": {"Y1": {"Vzz_1e21_V_per_m2": 2.84, "asymmetry": 0.61}, "Y2": {"Vzz_1e21_V_per_m2": 2.53, "asymmetry": 0.58}, "Nb": {"Vzz_1e21_V_per_m2": 7.14, "asymmetry": 0.46, "Vzz_axis": "at 68° to its shortest bond (to C)", "isotope": "93Nb", "quadrupole_coupling_size_MHz": 55.3, "highest_NQR_line_MHz": 9.05}, "Sn1": {"Vzz_1e21_V_per_m2": -25.7, "asymmetry": 0.15}, "Sn2": {"Vzz_1e21_V_per_m2": -26.1, "asymmetry": 0.02}, "C1": {"Vzz_1e21_V_per_m2": -0.63, "asymmetry": 0.27}, "C2": {"Vzz_1e21_V_per_m2": 0.6, "asymmetry": 0.59}}}, "ground_state": {"method": "r²SCAN", "program": "dft", "energy_above_hull_meV_per_atom": 82, "magnetic_order": "none"}, "notes_on_the_results": {"notes": ["By Löwdin's projections, Nb's d orbitals hold 4.03 electrons, and dxy + dx²−y² − (dxz + dyz)/2 − dz² is +0.15, with z along the axis of Vzz. These counts move charge from anions to cations, so they compare only between sites with like neighbours, and to about 0.03 electron. A positive imbalance makes Vzz more positive, but uneven p orbitals, which aren't counted, often outweigh it.", "At Y1, Y2, Sn1, Sn2, C1 and C2, a coarser mesh of k-points may change the gradient by up to a quarter, or by 0.04 × 10²¹ V/m² where it is small."]}, "run_times": {"this_property": ["r²SCAN single point with electric field gradients, 2 runs (24 atoms): 32 s (192 k-points) and 51 s (432 k-points) on 16 vCPUs (Intel Xeon).", "r²SCAN single point (24 atoms, 192 k-points): 39 s on 16 vCPUs (Intel Xeon).", "Together these used 33 vCPU-minutes."]}}